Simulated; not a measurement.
{"what": "The passage of one Co atom through monolayer 1T-PtS₂ with no defect.", "series": ["Metals through monolayer 1T-PtS₂ with no defect (the metal changes)", "Co through openings in monolayer 1T-PtS₂ (the opening changes)", "Co through sheets with no defect (the sheet changes)"], "method": "Plane-wave PAW DFT in our DFT code, with a smooth cutoff about 570 eV, Gaussian smearing of 0.01 eV, a dipole correction and a search for lower electronic states at each minimum and top. Structures, and every value that names no other method, are from r²SCAN+rVV10 on Γ alone, at its own lattice constant. The values of HSE06+rVV10, rev-vdW-DF2, RPBE are single points at those structures, and not their own minima or saddles. HSE06's rVV10 has our DFT code's own fitted damping. RPBE has no dispersion. Each value under energies includes the change that r²SCAN+rVV10 gave on a Γ-centred 3×3 k-mesh. The periodic cell is neutral, with one guest, and the sheet free-standing, with no substrate, metal film or field. Energies are static, with no zero-point or thermal terms, and with collinear spin and no spin–orbit coupling.", "search": "The learned potential PET-MAD-S 1.6 proposed the structures: it dropped the atom on up to ten spots of each face (or of one, where they're alike) and put it at 16 random places in the sheet, all within 2.4 Å of the cell's middle, and relaxed 12 ways through, of which 3 had their minima relaxed in DFT. The minima and tops given here were then relaxed in r²SCAN+rVV10, with every atom free and the cell fixed, the tops by a climbing elastic band. The atom was also dropped on any of the usual sites that those lacked in r²SCAN+rVV10 itself. The path is the lowest over all those hops, which may be joined through copies by symmetry. Hops that looked far lower than the highest weren't climbed. No search was made for a path on which one of the sheet's atoms goes on in the guest's place, so a lower route may exist. Bands were split at their relaxed dips, which then count as stops.", "lab_check": "The barriers are unchecked, as we found no measured one for a metal's passage through a known opening. Against related measurements, mostly on supported sheets or bulk crystals, r²SCAN+rVV10 missed two of our marks. Taking a top under the free atom's energy plus 0.3 eV as passable, it gave 4 of 5 reported outcomes (3 of them inferred with DFT's help), but not the only one that was blocked, Au at bilayer silica. For K on graphene it gave a binding 46% (0.46 eV) stronger, and a height just over 7% lower, than those on graphite, against marks of 25% and 7%. It met our marks on 6 bond lengths in graphene's holes (1.2% off on average; 4 are EXAFS fits of N-doped carbon powders) and on adatoms' sites and magnetism (5 of 6 right, but not Co's site).", "known_errors": "The search can miss a lower path or minimum. A second one, with other random starts and twice the effort, moved 5 of 58 random cases' barriers by over 0.1 eV: one down by 0.4 eV (53%), and four up by 8 to 14%. Another learned potential led DFT to a barrier over 0.1 eV lower in 2 of 27 (by 4 to 5%), and to such a deeper minimum in 1 of 28 (by 7% of its binding). Cells about twice as large moved 10 barriers by 0.05 eV on average (1.5% of their mean, but 45% of the smallest), and their binding energies by up to 7%, though the cases that depend most on the k-mesh weren't among them. In 4 cases VASP, on the same structures, differed by up to 0.02 eV in the barrier (at most 8%) and up to 0.13 eV in the binding energy (29% of that one).", "definitions": "A minimum counts if the guest has pulled none of the sheet's atoms from its place, or else only where no other was found. A landing is the lowest such one that an atom dropped from that side relaxed into, which can lie within the sheet, or at which the proposed paths stopped at over 1.8 Å from the middle on that side, if the way from there has the same top. A barrier is the path's top over that landing, so it leaves out the energy to get away again afterwards. The binding energy is the free atom's and the empty sheet's, less that of the deepest minimum that counts, which needn't lie on the path. A height is over the sheet's middle plane, as that lies about the atom. The solid metal is hcp Co. Where the atom slides on from such a landing, over humps of under 0.1 eV, to a minimum that still lies over 0.2 Å on its side, that is the landing instead.", "empty_sheet": {"cell": "Pt16S32", "unstrained_lattice_constant_A": 3.524, "faces_are_alike": true, "widest_straight_channel_radius_to_the_nuclei_A": 1.16, "cell_moment_muB": {"r²SCAN+rVV10": 0.0, "HSE06+rVV10": 0.0, "rev-vdW-DF2": 0.0, "RPBE": 0.0}, "highest_filled_and_lowest_empty_level_from_the_upper_vacuum_eV": {"r²SCAN+rVV10": [-6.82, -4.58], "HSE06+rVV10": [-7.11, -4.36]}}, "free_atom_moment_muB": {"r²SCAN+rVV10": 3.0, "HSE06+rVV10": 3.0, "rev-vdW-DF2": 3.0, "RPBE": 3.0}, "outcome": "From above the atom can stop at a height of 2.5 Å, but a way that never rises more than 0.1 eV above that leads on to a minimum that is 0.80 eV lower, in r²SCAN+rVV10 on the coarser k-mesh. So that minimum is taken as the landing.", "energies": {"barrier_from_above_eV": {"r²SCAN+rVV10": 2.44, "HSE06+rVV10": 2.6, "rev-vdW-DF2": 2.24, "RPBE": 2.51}, "binding_energy_eV": {"r²SCAN+rVV10": 3.22, "HSE06+rVV10": 2.48, "rev-vdW-DF2": 3.13, "RPBE": 2.55}, "top_over_the_free_atom_eV": {"r²SCAN+rVV10": -0.79, "HSE06+rVV10": 0.11, "rev-vdW-DF2": -0.89, "RPBE": -0.04}, "deepest_minimum_over_the_solid_metal_eV": {"r²SCAN+rVV10": 1.67}, "top_over_the_solid_metal_eV": {"r²SCAN+rVV10": 4.11}}, "rates": {"about": "log₁₀ of the passages a second of an atom at the upper landing, by Arrhenius's law with an assumed, and not calculated, attempt frequency of 10¹³ per second. It leaves out getting away on the far side, and the atom's leaving by easier ways.", "at_100_C": {"r²SCAN+rVV10": -20.0, "HSE06+rVV10": -22.1, "rev-vdW-DF2": -17.3, "RPBE": -20.9, "spread_in_decades": 4.9}, "at_400_C": {"r²SCAN+rVV10": -5.3, "HSE06+rVV10": -6.5, "rev-vdW-DF2": -3.8, "RPBE": -5.8, "spread_in_decades": 2.7}}, "top_of_the_path": {"nearest_neighbours_A": {"S": [2.15, 2.18, 2.37], "Pt": [2.27, 2.52, 2.74]}, "guest_hirshfeld_moment_muB": 2.13, "guest_bader_charge_e": 0.82, "sheet_bonds_opened": ["Pt–S from 2.39 to 3.51 Å", "Pt–S from 2.39 to 3.88 Å"], "sheet_bonds_made": ["Pt–Pt from 3.52 to 2.65 Å"], "largest_move_of_a_sheet_atom_A": 1.02, "cell_moment_muB": {"r²SCAN+rVV10": 3.0, "HSE06+rVV10": 3.0, "rev-vdW-DF2": 3.0, "RPBE": 3.0}, "highest_filled_and_lowest_empty_level_from_the_upper_vacuum_eV": {"r²SCAN+rVV10": [-5.75, -5.23], "HSE06+rVV10": [-6.24, -5.01]}, "energy_of_bending_the_sheet_alone_eV": 4.99}, "structures": {"about": "Cartesian positions in Å, from r²SCAN+rVV10, of the guest and of 24 of the sheet's atoms about its way.", "cell": [[14.094, 0.0, 0.0], [-7.047, 12.206, 0.0], [0.0, 0.0, 16.0]], "empty": ["Pt -0.88 1.53 0.00", "S 0.88 0.51 1.25", "S -0.88 -0.51 -1.25", "S -0.88 3.56 1.25", "S -2.64 2.54 -1.25", "Pt 2.64 -4.58 0.00", "Pt 0.88 -1.53 0.00", "S 2.64 -2.54 1.25", "S 0.88 -3.56 -1.25", "Pt 2.64 1.53 0.00", "S 4.40 0.51 1.25", "S 2.64 -0.51 -1.25", "Pt 0.88 4.58 0.00", "S 2.64 3.56 1.25", "S 0.88 2.54 -1.25", "Pt 4.40 -1.53 0.00", "S 4.40 -3.56 -1.25", "S 6.17 -0.51 -1.25", "S 4.40 2.54 -1.25", "S -2.64 0.51 1.25", "Pt -0.88 -4.58 0.00", "Pt -2.64 -1.53 0.00", "S -0.88 -2.54 1.25", "S -2.64 -3.56 -1.25"], "top_of_the_path": ["Co 1.85 -0.64 0.18", "Pt -0.83 1.51 0.11", "S 1.02 0.90 1.48", "S -0.89 -0.60 -1.04", "S -0.87 3.60 1.26", "S -2.58 2.48 -1.23", "Pt 2.67 -4.62 -0.11", "Pt 0.34 -2.34 0.31", "S 2.65 -2.60 1.22", "S 0.90 -3.71 -1.39", "Pt 2.76 1.70 -0.06", "S 4.48 0.57 1.16", "S 2.99 -0.23 -1.59", "Pt 0.88 4.61 0.01", "S 2.69 3.65 1.25", "S 0.88 2.58 -1.23", "Pt 4.44 -1.47 -0.11", "S 4.42 -3.54 -1.32", "S 6.24 -0.47 -1.34", "S 4.49 2.64 -1.36", "S -2.66 0.54 1.34", "Pt -0.91 -4.65 -0.01", "Pt -2.75 -1.54 0.18", "S -1.33 -2.65 1.72", "S -2.69 -3.54 -1.15"]}, "run_times": ["relaxation with r²SCAN+rVV10 in our DFT code (3 atoms): 8 s on 8 vCPUs (AMD EPYC).", "starting structures, relaxed by the learned potential PET-MAD-S 1.6 (48 atoms): 29 s on 4 vCPUs (AMD EPYC).", "r²SCAN+rVV10 relaxations in our DFT code, with searches for lower electronic states, 20 runs (48 to 49 atoms): 41 to 346 s each on 16 vCPUs (AMD EPYC, AMD EPYC 9755).", "a search for resting places and paths, by the learned potential PET-MAD-S 1.6 (49 atoms): 715 s on 8 vCPUs (AMD EPYC).", "r²SCAN+rVV10 climbing elastic band in our DFT code, with a search for lower electronic states at its top, 9 runs (49 atoms): 526 to 1,671 s each on 16 vCPUs (AMD EPYC, Intel Xeon).", "single points in our DFT code, with searches for lower electronic states, by r²SCAN+rVV10, rev-vdW-DF2, RPBE, 5 runs (1 to 49 atoms): 194 to 448 s each on 16 vCPUs (AMD EPYC, AMD EPYC 9755).", "HSE06+rVV10 single point in our DFT code, started from r²SCAN+rVV10's, with searches for lower electronic states, 3 runs (1 to 49 atoms): 22 to 39 s each on one H200.", "HSE06+rVV10 single point in our DFT code, started from r²SCAN+rVV10's, with searches for lower electronic states, 2 runs (48 to 49 atoms): 26 to 32 s each on one H100.", "single points in our DFT code, with searches for lower electronic states, by r²SCAN+rVV10 (48 atoms): 190 s on 16 vCPUs (AMD EPYC).", "r²SCAN+rVV10 relaxation of the solid metal in our DFT code (2 atoms): 17 s on 8 vCPUs (AMD EPYC)."]}